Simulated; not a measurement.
{"formula": "BiAs", "space_group": "R3m", "property": "plasma frequency and Fermi velocity", "method": {"name": "r²SCAN+rVV10", "program": "The DFT code and BoltzTraP2 26.3.1", "known_error": "In our tests on 28 metals, its plasma frequencies missed the measured ones by 13% in the median and were mostly too high, most of all in the magnets Fe and FeSn, at 1.7 and 2.6 times the measured."}, "notes": ["BoltzTraP2 interpolated the bands from 16269 irreducible k-points. The sums over the Fermi surface are at 300 K, without spin–orbit coupling. The plasma frequency is Drude's, unscreened. All electrons are taken to have one mean free path λ, which isn't calculated. Correlations that make electrons heavier are left out."], "caution": "Some of these results are doubtful; see the notes after them.", "values": {"plasma_frequency_eV": 0.55, "rms_fermi_velocity_1e5_m_per_s": 3.95, "resistivity_times_mean_free_path_1e-16_ohm_m2": 721, "lowest_plasma_frequency_eV": 0.46, "highest_plasma_frequency_eV": 0.69, "resistivity_times_mean_free_path_along_best_axis_1e-16_ohm_m2": 477, "resistivity_times_mean_free_path_along_worst_axis_1e-16_ohm_m2": 970}, "structure": {"cell": {"a": 4.183, "c": 11.031}, "sites": [["Bi", "3a", 0, 0, 0], ["As", "3a", 0, 0, 0.4645]], "relaxed_in": "r²SCAN+rVV10", "starting_structure": "a calculated one, made by putting other elements into a structure from the Materials Project or the Crystallography Open Database and relaxing it with the learned potential PET-OMat"}, "ground_state": {"method": "r²SCAN+rVV10", "program": "dft", "energy_above_hull_meV_per_atom": 0, "magnetic_order": "none"}, "notes_on_the_results": {"notes": ["The plasma frequency is 0.46 eV in the ab plane and 0.69 along c, with a root mean square of 0.55. On their own k-mesh, these sums have 0.020 states per eV and atom at the Fermi level.", "The resistivity times λ is 970 × 10⁻¹⁶ Ω m² in the ab plane and 477 along c, with a harmonic mean of 721.", "In this method it has few carriers, whose number rests on a slight overlap of the bands, so these figures are only rough.", "The remaining notes are on the crystal's structure and ground state.", "The ground state's bands, in r²SCAN+rVV10, touch or overlap only slightly, and that functional can close a real gap."]}, "run_times": {"this_property": ["r²SCAN+rVV10 single point with band energies, 8 runs (2 atoms, 432 k-points): from 8 s (bands at 146 k-points) to 18 s (bands at 1,024 k-points) on 4 vCPUs (AMD EPYC), summing to 1.8 min.", "r²SCAN+rVV10 single point with band energies, 6 runs (2 atoms, 432 k-points): from 9 s (bands at 3,806 k-points) to 18 s (bands at 5,423 k-points) on 16 vCPUs (AMD EPYC), summing to 77 s.", "BoltzTraP2, band interpolation and Boltzmann transport, 4 runs (2 atoms, 2 bands): from 4 s (146 irreducible k-points) to 40 s (2,736 irreducible k-points) on 4 vCPUs, summing to 57 s.", "BoltzTraP2, band interpolation and Boltzmann transport, 2 runs (2 atoms, 2 bands): 4.6 min (7,613 irreducible k-points) and 20 min (16,269 irreducible k-points) on 32 vCPUs (AMD EPYC).", "Together these used 14 vCPU-hours."]}}